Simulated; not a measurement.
{"formula": "La4AgIn12", "space_group": "Im-3m", "property": "electric field gradients and quadrupole couplings", "method": {"name": "r²SCAN", "program": "dft", "known_error": "In our tests on 74 crystals, 83 quadrupole couplings of various elements lay typically 10% from the measured ones, and within 25% four times in five, though small ones can be far off."}, "notes": ["The gradients are for atoms at rest. Vzz is the tensor's principal value of largest size. A coupling is the size of eQVzz/h, for the isotope's tabulated quadrupole moment Q (Stone, IAEA, INDC(NDS)-0833, 2021). A site's number counts its element's sites in the structure's order.", "Spin–orbit coupling is left out, which can move the gradients at and beside In. In our tests it moved some heavy elements' by next to nothing, and Bi's in Bi₂Se₃ by over half."], "caution": "Some of these results are doubtful; see the notes after them.", "values": {"sites": {"La": {"Vzz_1e21_V_per_m2": 5.78, "asymmetry": 0.0, "isotope": "139La", "quadrupole_coupling_size_MHz": 28.8, "highest_NQR_line_MHz": 6.17}, "Ag": {"Vzz_1e21_V_per_m2": 0.0}, "In1": {"Vzz_1e21_V_per_m2": 9.74, "asymmetry": 0.0, "Vzz_axis": "along ⟨100⟩", "isotope": "115In", "quadrupole_coupling_size_MHz": 182, "highest_NQR_line_MHz": 30.3}, "In2": {"Vzz_1e21_V_per_m2": 5.17, "asymmetry": 0.0, "Vzz_axis": "along ⟨100⟩ (towards a neighbouring Ag)", "isotope": "115In", "quadrupole_coupling_size_MHz": 96.5, "highest_NQR_line_MHz": 16.1}}}, "structure": {"cell": {"a": 9.653}, "sites": [["La", "8c", 0.25, 0.25, 0.25], ["Ag", "2a", 0, 0, 0], ["In", "12d", 0.25, 0, 0.5], ["In", "12e", 0.2937, 0, 0]], "relaxed_in": "r²SCAN", "starting_structure": "a calculated one from the Alexandria database"}, "ground_state": {"method": "r²SCAN", "program": "dft", "energy_above_hull_meV_per_atom": 1, "magnetic_order": "none"}, "notes_on_the_results": {"notes": ["By Löwdin's projections, In1's p orbital along the axis of Vzz holds 0.57 electrons, and the two across it 0.70 each on average; In2's p orbital along the axis of Vzz holds 0.67 electrons, and the two across it 0.69 each on average. These counts move charge from anions to cations, so they compare only between sites with like neighbours, and to about 0.03 electron. In our tests an imbalance of under 0.2 electron followed the gradient poorly.", "At La, a coarser mesh of k-points may change the gradient by up to a quarter, or by 0.04 × 10²¹ V/m² where it is small."]}, "run_times": {"this_property": ["r²SCAN single point with electric field gradients (17 atoms, 8×8×8 k-mesh): 13 s on 16 vCPUs (AMD EPYC).", "r²SCAN single point with electric field gradients (17 atoms, 6×6×6 k-mesh): 20 s on 4 vCPUs (AMD EPYC).", "r²SCAN single point (17 atoms, 6×6×6 k-mesh): 35 s on 4 vCPUs (AMD EPYC).", "Together these used 7.1 vCPU-minutes."]}}